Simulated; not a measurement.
{"formula": "Cd4ZnSe5", "space_group": "R3m", "property": "surface energy and band edges", "of": {"face": "(0 1 -1 2)", "terminations": ["Cd, with Se at 0.36 Å, Cd at 0.71 Å, Se at 1.08 Å, Cd at 1.43 Å, Se at 1.79 Å and Zn at 2.17 Å beneath it as cut", "Se, with Cd at 0.37 Å and Se at 0.78 Å beneath it as cut"]}, "method": {"name": "r²SCAN+rVV10 on a slab", "program": "dft"}, "notes": ["The cut breaks 6.7 Cd–Se (2.62 to 2.63 Å) and 1.3 Zn–Se (2.54 Å) bonds per nm², for the two new faces together.", "The slab's two sides differ, so its energy and stress are their means, and any pair of numbers is in the order of the terminations.", "The slab is bare and stoichiometric. A learned potential (PET-OMat) chose its cut."], "caution": "Some of these results are doubtful; see the notes after them.", "values": {"mean_surface_energy_J_per_m2": null, "ionisation_energy_eV": null, "electron_affinity_eV": null}, "structure": {"cell": {"a": 4.24, "c": 52.336}, "sites": [["Cd", "3a", 0, 0, 0], ["Cd", "3a", 0, 0, 0.1965], ["Cd", "3a", 0, 0, 0.4018], ["Cd", "3a", 0, 0, 0.5983], ["Zn", "3a", 0, 0, 0.7986], ["Se", "3a", 0, 0, 0.0503], ["Se", "3a", 0, 0, 0.2468], ["Se", "3a", 0, 0, 0.4523], ["Se", "3a", 0, 0, 0.6485], ["Se", "3a", 0, 0, 0.8452]], "relaxed_in": "r²SCAN+rVV10", "starting_structure": "a calculated one from the Alexandria database", "slab": {"atoms": 50, "thickness_A": 18.2, "surface_cell": {"a": 4.24, "b": 17.62, "gamma": 90.0}}}, "ground_state": {"method": "r²SCAN+rVV10", "program": "dft", "energy_above_hull_meV_per_atom": 18, "magnetic_order": "none"}, "notes_on_the_results": {"notes": ["As cut, the slab seems to have an electric field inside, from a polar cut or from charge that passes between its sides, and it wasn't relaxed. Another termination of this face needn't have one. Such a field tilts a slab's levels, and makes its energy depend on its thickness. So its figures are unreliable, and none is given as a value.", "The remaining notes are on the crystal's structure and ground state.", "At its size, the gap in r²SCAN+rVV10 is typically 20 to 40% too narrow, by our tests, and can be under half the real one."], "on_the_method": {"known_error": "None applies, since it gives no value."}}, "run_times": {"this_property": ["The learned potential PET-OMat, first guess at the structure, which DFT may not use (10 atoms): 14 s on 4 vCPUs (AMD EPYC).", "The learned potential PET-OMat, screening and relaxations of candidate slabs, 4 runs (at most 128 atoms): from 41 s (1 face) to 3.5 min (14 faces) on 16 vCPUs, summing to 7.5 min.", "r²SCAN+rVV10 relaxation in a fixed cell, 4 runs (cell with vacuum): from 35 s (50 atoms, 3 k-points, 4 steps) to 2.5 min (80 atoms, 4 k-points, 5 steps) on 16 vCPUs (AMD EPYC), summing to 5.4 min.", "r²SCAN+rVV10 single point, 6 runs: from 20 s (10 atoms, 72 k-points) to 5.5 min (50 atoms, 5 k-points, cell with vacuum) on 4 vCPUs, summing to 9.7 min.", "r²SCAN+rVV10 single point, 15 runs: from 14 s (50 atoms, 2 k-points, cell with vacuum) to 10 min (80 atoms, 32 k-points, cell with vacuum) on 16 vCPUs (AMD EPYC), summing to 45 min.", "r²SCAN+rVV10 single point with band energies, 2 runs (80 atoms, cell with vacuum): 5.2 min (5 k-points, bands at 15 k-points) and 6.5 min (6 k-points, bands at 17 k-points) on 16 vCPUs (AMD EPYC).", "r²SCAN+rVV10 single point with band energies, 2 runs (10 atoms, bands at 1 k-point): 6 s (25 k-points) and 9 s (64 k-points) on 4 vCPUs (AMD EPYC).", "HSE06 single point (10 atoms, 64 k-points): 36 s on 16 vCPUs (AMD EPYC).", "HSE06 single point, 2 runs (50 atoms, cell with vacuum): 39 min (2 k-points) and 66 min (3 k-points) on 16 vCPUs (AMD EPYC).", "Together these used 47 vCPU-hours.", "These runs were for 6 cuts of its faces together."]}}